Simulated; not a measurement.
{"formula": "Ga8SbAs7", "space_group": "F-43m", "property": "point defect", "of": {"defect": "As vacancy", "site": ["As", "24g", 0.0001, 0.25, 0.25]}, "method": {"name": "DD-RSH-CAM supercell at one k-point, with the atoms relaxed from where r²SCAN left them after a search in PBEsol, and corrected for its size, with r²SCAN's changes of energy in a larger supercell of 128 atoms", "program": "VASP 6.6.1, with our DFT code for the band gap and the permittivities, and pydefect 0.10.1 for the correction", "known_error": "Seven anion vacancies' levels were 0.2 eV from measured ones on average; those tests had no larger supercell and no relaxation in the hybrid."}, "notes": ["Those differ slightly, which adds to the error of any difference between the runs, and can by itself fail a check.", "An element's sites are numbered in the order in which the structure lists them.", "A shallow level's depth isn't the hybrid's own, since the model takes its mass and permittivity from the study in r²SCAN.", "The remaining notes are on the crystal's structure and ground state.", "With spin–orbit coupling a gap in r²SCAN is usually too narrow, so it needn't be nearer the real one than the gap without."], "caution": "Some of these results are doubtful; see the notes after them.", "values": {"host_band_gap_eV": 1.02, "stable_charges": [1, 0], "further_charges_may_be_stable": true, "transition_levels": [{"charges": "+1/0", "above_valence_band_eV": 1.02, "below_conduction_band_eV": 0.0, "kind": "shallow donor"}]}, "structure": {"cell": {"a": 11.455}, "sites": [["Ga", "16e", 0.1295, 0.1295, 0.1295], ["Ga", "16e", 0.6247, 0.6247, 0.6247], ["Sb", "4a", 0, 0, 0], ["As", "4b", 0.5, 0.5, 0.5], ["As", "24g", 0.0001, 0.25, 0.25]], "relaxed_in": "r²SCAN", "starting_structure": "an ordered model of a disordered alloy, made by putting other elements into a structure from the Materials Project or the Crystallography Open Database and relaxing it with the learned potential PET-OMat"}, "ground_state": {"method": "r²SCAN", "program": "our DFT code", "energy_above_hull_meV_per_atom": 18, "magnetic_order": "none"}, "notes_on_the_results": {"notes": ["Charges from +3 to +1 were calculated, in a supercell of 64 atoms whose images lie 11.5 Å apart. There, at one mean-value k-point, away from Γ, VASP relaxed twelve defect structures with PBEsol, and then, with r²SCAN, the best at each charge that the defect held. A relaxation stops, often at its first step in the second functional, once it is predicted to gain under 4 meV more in the first or 8 meV in the second, and that gain is counted. One that runs out of steps may have up to 50 meV left. The size correction (after Kumagai and Oba) uses a static permittivity of 13.2, from our DFT code's perturbation theory with r²SCAN. That functional gives this crystal a direct gap of only 0.55 eV, so the permittivity is a rough one, from a coarse k-mesh that avoids the points of high symmetry. Each of two sites of As had its own search through the charges. The numbers here are for the site As2, on which the defect costs least in r²SCAN, to within 0.1 eV, in mid-gap.", "VASP then relaxed the perfect cell and one of the defect's structures in DD-RSH-CAM, on the same lattice. The perfect cell's atoms hardly moved. The valence-band top is the perfect cell's highest level, moved by r²SCAN's step from its k-point to the true top, and the gap of 1.0 eV is DD-RSH-CAM's by our DFT code. These values leave out spin–orbit coupling, which narrows the ground state's gap by 0.14 eV. DD-RSH-CAM's share of exact exchange falls from 100% at short range to 8% at long range, which is the inverse of the crystal's electronic permittivity, and is half way between at 0.4 Å.", "With r²SCAN, VASP also relaxed the states that are stable or nearly so in a larger supercell, of 128 atoms whose images lie 16.2 Å apart, and corrected them likewise. That changed their energies by +0.09 eV at +1. DD-RSH-CAM wasn't run in that cell, and its energies at those charges are given the same changes.", "As the Fermi level rises through the gap, the defect's charge seems to go from +1 to 0. (+1/0) is shallow: no supercell had that charge, and a hydrogen-like model with a calculated band mass of 0.07 free-electron masses binds it by under 0.01 eV. No negative state was found to be stable in the gap.", "Counting from the valence-band top, the study from r²SCAN's energies, in HSE06's gap of 0.9 eV, has (+1/0) shallow, under 0.01 eV from the conduction-band bottom by a hydrogen-like model.", "At a charge of +1, its 4 nearest Ga (at first 2.45 to 2.48 Å away) move by up to 0.6 Å outwards and 0.4 Å inwards.", "The defect's own relaxation in DD-RSH-CAM gained 0.02 eV at +1.", "No run was made at a charge of 0, so a deeper state there isn't ruled out. No run was made at a negative charge, since the search stops where PBEsol shows no level of the defect's own for more electrons, so such a state isn't ruled out.", "The levels on the other site are only for information, and are from r²SCAN's energies in the first supercell, counted from HSE06's valence-band top. On As1 it costs 0.67 eV more in mid-gap, and has (+1/0) not settled. So a lower state on another site may have been missed.", "The study in r²SCAN has these doubts, which the hybrid hasn't tested. A separate search, for the crystal's doping limits, found this defect lower in the first supercell, with a formation energy at the valence-band top of 2.82 eV at a charge of −1 and 3.91 eV at −2, though perhaps on another site. So a stable charge or a level may be missing or wrong here.", "The remaining notes are on the crystal's structure and ground state.", "Without spin–orbit coupling, a narrow gap in r²SCAN of a compound of Sb, Te, Hg or Tl can be too wide as well as too narrow."]}, "run_times": {"this_property": ["Our DFT code, r²SCAN DFPT permittivity and Born charges with their ground state (16 atoms, 5×5×5 k-mesh, further k-points of its own for the field's response): 69 s on 16 vCPUs (AMD EPYC).", "Our DFT code, RPA@r²SCAN dielectric matrix at one q-point with its ground state (16 atoms, 1 k-point, 1,567 empty bands, 150 eV screening cutoff): 31 s on 16 vCPUs (AMD EPYC).", "Our DFT code, DD-RSH-CAM single point (16 atoms, 4×4×4 k-mesh): 1.9 min on 16 vCPUs (AMD EPYC).", "Our DFT code, r²SCAN single point (16 atoms, 3×3×3 k-mesh): 9 s on 4 vCPUs (Intel Xeon Platinum 8488C).", "Our DFT code, HSE06 single point (16 atoms, 4×4×4 k-mesh): 40 s on 16 vCPUs (AMD EPYC).", "Our DFT code, r²SCAN single point with band energies (16 atoms, 4×4×4 k-mesh, bands at 4 k-points): 15 s on 4 vCPUs (Intel Xeon 6975P-C).", "Our DFT code, r²SCAN DFPT permittivity and Born charges with their ground state (16 atoms, 3×3×3 k-mesh): 7.4 min on 4 vCPUs (Intel Xeon Platinum 8175M).", "Our DFT code, r²SCAN DFPT Γ-point phonons with their ground state (16 atoms, 3×3×3 k-mesh): 15 min on 16 vCPUs (AMD EPYC).", "pydefect, finite-size charge corrections, 16 runs: 2 to 4 s each on 4 vCPUs (AMD EPYC), summing to 47 s.", "Its runs, timed or not, include those on the perfect crystal, and the semilocal search for the defect's structures."]}}